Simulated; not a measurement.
{"formula": "CuAs2O6", "space_group": "C2/m", "property": "relaxed structure and formation energy", "method": {"name": "r²SCAN", "program": "dft", "known_error": "On oxides and halides in our tests, it missed measured formation enthalpies by 0.07 eV per atom and volumes by 1% on average. Its competing phases and elements may have used any of our builds. Put on one zero, their energies agreed within 0.13 meV per atom in nine of ten, but about one magnetic run in fifty ended in another state."}, "notes": ["A learned potential took the relaxation's first steps, and DFT finished it. No distortion of lower symmetry was looked for, except any that an order of spins or orbitals brings, so the crystal may be unstable against one.", "The hull is built from a list of measured and predicted phases of these elements, in the same method. Most of those were relaxed by a learned potential and then loosely by DFT, which in a few left the potential's cell as it was.", "In our tests the cohesive energies of 22 transition metals missed by 0.4 eV per atom on average, and a compound carries its elements' errors in proportion.", "A label such as O1 counts that element's sites, in the structure's order.", "The formation energy is relative to fcc Cu, black As (not its usual form) and O₂ molecules.", "Its gap is called direct or indirect in the zone of the magnetic cell, which is twice as large as the crystal's primitive cell and folds its bands.", "r²SCAN can choose the wrong magnetic order, or give one to a crystal that really has none."], "caution": "Some of these results are doubtful; see the notes after them.", "values": {"formation_energy_eV_per_atom": -1.158, "energy_above_hull_meV_per_atom": 0, "cohesive_energy_eV_per_atom": 4.12, "band_gap_eV": 0.87, "gap_is_direct": false, "least_direct_gap_eV": 0.92, "density_g_per_cm3": 5.75, "volume_Å3_per_atom": 9.93, "magnetic_order": "antiferromagnetic", "kind_of_order_is_decided_in_this_method": true, "net_moment_μB_per_formula_unit": 0.0, "dimensions_of_bonding": 3, "is_polar": false, "nearest_neighbours_Å": {"As–O": 1.8, "Cu–O": 2.03}, "neighbours": {"Cu": "6 O (4 at 2.03 and 2 at 2.38 Å) [CuO₆ octahedron, uneven bonds]", "As": "6 O (2 at 1.80, 2 at 1.84 and 2 at 1.85 Å) [AsO₆ octahedron, angles 81 to 95°]", "O1": "2 As at 1.80 Å (97° apart) and 1 Cu at 2.38 Å", "O2": "2 As at 1.84 and 1.85 Å and 1 Cu at 2.03 Å"}, "lowest_mixture_of_other_formulas": [{"formula": "Cu2As2O7", "space_group": "C2/c", "share_of_atoms": 0.611, "formation_energy_eV_per_atom": -1.108, "structure_is_from": "the Materials Project"}, {"formula": "As2O5", "space_group": "P2_12_12_1", "share_of_atoms": 0.389, "formation_energy_eV_per_atom": -1.209, "structure_is_from": "the Materials Project"}], "energy_above_that_mixture_meV_per_atom": -11}, "structure": {"cell": {"a": 4.89, "b": 8.124, "c": 4.526, "beta": 96.08}, "sites": [["Cu", "2a", 0, 0, 0], ["As", "4h", 0, 0.334, 0.5], ["O", "4i", 0.3878, 0, 0.7229], ["O", "8j", 0.1623, 0.1807, 0.2749]], "relaxed_in": "r²SCAN", "before_relaxation": {"source": "a calculated one, made by putting other elements into a structure from the Materials Project or the Crystallography Open Database and relaxing it with the learned potential PET-OMat", "space_group": "P-31m", "cell": {"a": 4.864, "c": 4.546}, "sites": [["Cu", "1a", 0, 0, 0], ["As", "2d", "1/3", "2/3", 0.5], ["O", "6k", 0.3627, 0, 0.2736]]}}, "notes_on_the_results": {"notes": ["The crystal's relaxation began in space group P-31m with 9 atoms in the primitive cell, and didn't keep that symmetry.", "Through its 6 O, Cu shares corners with 12 As. Through its 6 O, As shares edges with 3 As, and corners with 6 Cu.", "Learned potentials relaxed some other structures of this formula and put them higher, and DFT didn't calculate them, so one may still be lower.", "Against the structure on which the magnetic orders were first compared, the lowest one's relaxation strains the crystal by up to 6.8% and shifts atoms by up to 0.12 Å.", "Without a U, the gap in r²SCAN of a compound with moments on an open d shell can be several times too narrow."]}, "run_times": {"relaxation_and_ground_state": ["The learned potential PET-MAD, first guess at the structure, which DFT may not use (9 atoms): 11 s on 4 vCPUs (AMD EPYC).", "r²SCAN single point, 10 runs: from 7 s (9 atoms, 5×5×5 k-mesh, spin-polarised) to 14 s (9 atoms, 252 k-points, spin-polarised, light settings) on 4 vCPUs (AMD EPYC), summing to 1.8 min.", "r²SCAN single point, 13 runs (spin-polarised): from 7 s (18 atoms, 144 k-points, light settings) to 16 s (36 atoms, 96 k-points, light settings) on 16 vCPUs (AMD EPYC), summing to 2.4 min.", "r²SCAN relaxation, 7 runs (spin-polarised): from 8 s (9 atoms, 576 k-points, 5 steps) to 24 s (18 atoms, 224 k-points, 8 steps) on 16 vCPUs (AMD EPYC), summing to 2.1 min.", "r²SCAN single point with band energies, 3 runs (18 atoms, 224 k-points, spin-polarised): from 10 s (bands at 25 k-points) to 25 s (bands at 222 k-points) on 16 vCPUs (AMD EPYC), summing to 48 s.", "Together these used 93 vCPU-minutes."]}}